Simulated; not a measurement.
{"formula": "Ba6La2Co4O15", "space_group": "Cc", "property": "electric field gradients and quadrupole couplings", "method": {"name": "r²SCAN+U (U = 2.3 eV on Co)", "program": "dft", "known_error": "In our tests on 74 crystals, none a known magnet or with a U, 83 quadrupole couplings lay typically 10% from the measured ones, but small ones can be far off, and in four salts with nearly degenerate d orbitals Fe's Mössbauer splittings were mostly 1.6 to 3 times too large."}, "notes": ["The gradients are for atoms at rest. Vzz is the tensor's principal value of largest size. A coupling is the size of eQVzz/h, for the isotope's tabulated quadrupole moment Q (Stone, IAEA, INDC(NDS)-0833, 2021). A site's number counts its element's sites in the structure's order.", "The gradients are those of the magnetic state, whose order, uneven filling of the orbitals or slight distortion can give a site a gradient or an asymmetry that the structure's symmetry forbids. Where it makes a site's atoms differ, the largest is given. An NQR line leaves out the hyperfine field of that order, which would split it.", "The remaining notes are on the crystal's structure and ground state.", "In our tests on oxides, the gap in r²SCAN with a U missed measured ones by 0.5 eV on average, and was about as often too wide as too narrow.", "r²SCAN+U can choose the wrong magnetic order, or give one to a crystal that really has none."], "caution": "Some of these results are doubtful; see the notes after them.", "structure": {"cell": {"a": 11.901, "b": 20.542, "c": 7.059, "beta": 90.99}, "sites": [["Ba", "4a", 0, 0.0014, 0], ["Ba", "4a", 0.005, 0.3329, 0.017], ["Ba", "4a", -0.0055, 0.1777, 0.3365], ["Ba", "4a", 0.2145, 0.2598, 0.6744], ["Ba", "4a", 0.2414, 0.4058, 0.3364], ["Ba", "4a", 0.2711, 0.0851, 0.8284], ["La", "4a", 0.0043, 0.4776, 0.6669], ["La", "4a", 0.2862, 0.2367, 0.1761], ["Co", "4a", 0.0025, 0.3344, 0.4808], ["Co", "4a", 0.0038, 0.1743, 0.8383], ["Co", "4a", 0.2376, 0.4116, 0.8421], ["Co", "4a", 0.2649, 0.084, 0.3301], ["O", "4a", 0.1213, 0.3784, 0.6651], ["O", "4a", 0.1233, 0.2929, 0.3259], ["O", "4a", 0.1274, 0.1867, 0.9884], ["O", "4a", 0.1495, 0.4679, 0.9726], ["O", "4a", 0.1588, 0.0293, 0.2382], ["O", "4a", 0.2255, 0.1565, 0.455], ["O", "4a", 0.2625, 0.3347, 0.991], ["O", "4a", 0.3671, 0.4358, 0.7335], ["O", "4a", 0.3759, 0.033, 0.4635], ["O", "4a", 0.3749, 0.1206, 0.16], ["O", "4a", 0.3732, 0.2956, 0.4607], ["O", "4a", 0.3843, 0.2037, 0.8489], ["O", "4a", 0.4936, 0.2506, 0.1663], ["O", "4a", 0.5061, 0.0825, 0.8326], ["O", "4a", 0.4784, 0.4037, 0.2292]], "relaxed_in": "r²SCAN+U (U = 2.3 eV on Co)", "starting_structure": "a calculated one from the Materials Project"}, "values": {"sites": {"Ba1": {"Vzz_1e21_V_per_m2": -8.69, "asymmetry": 0.11, "isotope": "137Ba", "quadrupole_coupling_size_MHz": 49.6, "highest_NQR_line_MHz": 24.8}, "Ba2": {"Vzz_1e21_V_per_m2": -13.4, "asymmetry": 0.07, "isotope": "137Ba", "quadrupole_coupling_size_MHz": 76.3, "highest_NQR_line_MHz": 38.2}, "Ba3": {"Vzz_1e21_V_per_m2": 8.83, "asymmetry": 0.78, "isotope": "137Ba", "quadrupole_coupling_size_MHz": 50.4, "highest_NQR_line_MHz": 27.6}, "Ba4": {"Vzz_1e21_V_per_m2": 8.77, "asymmetry": 0.99, "isotope": "137Ba", "quadrupole_coupling_size_MHz": 50.1, "highest_NQR_line_MHz": 28.8}, "Ba5": {"Vzz_1e21_V_per_m2": -9.25, "asymmetry": 0.26, "isotope": "137Ba", "quadrupole_coupling_size_MHz": 52.8, "highest_NQR_line_MHz": 26.7}, "Ba6": {"Vzz_1e21_V_per_m2": -12.0, "asymmetry": 0.7, "isotope": "137Ba", "quadrupole_coupling_size_MHz": 68.7, "highest_NQR_line_MHz": 37.1}, "La1": {"Vzz_1e21_V_per_m2": -11.6, "asymmetry": 0.42, "isotope": "139La", "quadrupole_coupling_size_MHz": 57.6, "highest_NQR_line_MHz": 12.1}, "La2": {"Vzz_1e21_V_per_m2": -7.7, "asymmetry": 0.84, "isotope": "139La", "quadrupole_coupling_size_MHz": 38.3, "highest_NQR_line_MHz": 7.6}, "Co1": {"Vzz_1e21_V_per_m2": 14.4, "asymmetry": 0.16, "Vzz_axis": "at 14° to its shortest bond (to O)", "isotope": "59Co", "quadrupole_coupling_size_MHz": 146, "highest_NQR_line_MHz": 31.2}, "Co2": {"Vzz_1e21_V_per_m2": 12.5, "asymmetry": 0.77, "Vzz_axis": "at 31° to its shortest bond (to O)", "isotope": "59Co", "quadrupole_coupling_size_MHz": 127, "highest_NQR_line_MHz": 25.5}, "Co3": {"Vzz_1e21_V_per_m2": -11.7, "asymmetry": 0.92, "Vzz_axis": "at 58° to its shortest bond (to O)", "isotope": "59Co", "quadrupole_coupling_size_MHz": 118, "highest_NQR_line_MHz": 23.1}, "Co4": {"Vzz_1e21_V_per_m2": 11.5, "asymmetry": 0.5, "Vzz_axis": "at 36° to its shortest bond (to O)", "isotope": "59Co", "quadrupole_coupling_size_MHz": 117, "highest_NQR_line_MHz": 24.5}, "O1": {"Vzz_1e21_V_per_m2": 7.45, "asymmetry": 0.39, "isotope": "17O", "quadrupole_coupling_size_MHz": 4.61, "highest_NQR_line_MHz": 1.34}, "O2": {"Vzz_1e21_V_per_m2": 4.12, "asymmetry": 0.74, "isotope": "17O", "quadrupole_coupling_size_MHz": 2.55, "highest_NQR_line_MHz": 0.704}, "O3": {"Vzz_1e21_V_per_m2": 2.08, "asymmetry": 0.32, "isotope": "17O", "quadrupole_coupling_size_MHz": 1.29, "highest_NQR_line_MHz": 0.379}, "O4": {"Vzz_1e21_V_per_m2": 1.94, "asymmetry": 0.67, "isotope": "17O", "quadrupole_coupling_size_MHz": 1.2, "highest_NQR_line_MHz": 0.336}, "O5": {"Vzz_1e21_V_per_m2": 2.13, "asymmetry": 0.18, "isotope": "17O", "quadrupole_coupling_size_MHz": 1.32, "highest_NQR_line_MHz": 0.393}, "O6": {"Vzz_1e21_V_per_m2": 1.46, "asymmetry": 0.57, "isotope": "17O", "quadrupole_coupling_size_MHz": 0.904, "highest_NQR_line_MHz": 0.257}, "O7": {"Vzz_1e21_V_per_m2": -3.78, "asymmetry": 0.83, "isotope": "17O", "quadrupole_coupling_size_MHz": 2.34, "highest_NQR_line_MHz": 0.636}, "O8": {"Vzz_1e21_V_per_m2": 2.21, "asymmetry": 0.39, "isotope": "17O", "quadrupole_coupling_size_MHz": 1.37, "highest_NQR_line_MHz": 0.4}, "O9": {"Vzz_1e21_V_per_m2": 2.53, "asymmetry": 0.95, "isotope": "17O", "quadrupole_coupling_size_MHz": 1.57, "highest_NQR_line_MHz": 0.418}, "O10": {"Vzz_1e21_V_per_m2": 6.46, "asymmetry": 0.44, "isotope": "17O", "quadrupole_coupling_size_MHz": 4.0, "highest_NQR_line_MHz": 1.16}, "O11": {"Vzz_1e21_V_per_m2": -3.58, "asymmetry": 0.45, "isotope": "17O", "quadrupole_coupling_size_MHz": 2.21, "highest_NQR_line_MHz": 0.641}, "O12": {"Vzz_1e21_V_per_m2": 2.98, "asymmetry": 0.27, "isotope": "17O", "quadrupole_coupling_size_MHz": 1.85, "highest_NQR_line_MHz": 0.547}, "O13": {"Vzz_1e21_V_per_m2": 7.08, "asymmetry": 0.54, "isotope": "17O", "quadrupole_coupling_size_MHz": 4.38, "highest_NQR_line_MHz": 1.25}, "O14": {"Vzz_1e21_V_per_m2": 3.31, "asymmetry": 0.41, "isotope": "17O", "quadrupole_coupling_size_MHz": 2.05, "highest_NQR_line_MHz": 0.597}, "O15": {"Vzz_1e21_V_per_m2": 2.01, "asymmetry": 0.57, "isotope": "17O", "quadrupole_coupling_size_MHz": 1.24, "highest_NQR_line_MHz": 0.353}}}, "ground_state": {"method": "r²SCAN+U", "program": "dft", "energy_above_hull_meV_per_atom": 0, "magnetic_order": "ferrimagnetic", "kind_of_order_is_decided_in_this_method": false}, "notes_on_the_results": {"notes": ["By Löwdin's projections, Co1's d orbitals hold 6.94 electrons, and dxy + dx²−y² − (dxz + dyz)/2 − dz² is +0.64, with z along the axis of Vzz; Co2's d orbitals hold 7.01 electrons, and dxy + dx²−y² − (dxz + dyz)/2 − dz² is +0.62, with z along the axis of Vzz; Co3's d orbitals hold 7.01 electrons, and dxy + dx²−y² − (dxz + dyz)/2 − dz² is −0.40, with z along the axis of Vzz. These counts move charge from anions to cations, so they compare only between sites with like neighbours, and to about 0.03 electron. A positive imbalance makes Vzz more positive, but uneven p orbitals, which aren't counted, often outweigh it.", "Where the asymmetry is near 1, Vzz's sign and axis say little.", "The remaining notes are on the crystal's structure and ground state.", "The magnetic order is undecided, since the lowest states are too close to rank with confidence.", "The electrons with a U may settle in several states, and this is the lowest that a search found in this cell."]}, "run_times": {"this_property": ["r²SCAN+U single point with electric field gradients (54 atoms, 48 k-points, spin-polarised): 8.4 min on 16 vCPUs (Intel Xeon).", "r²SCAN+U single point (54 atoms, 48 k-points, spin-polarised): 15 min on 16 vCPUs (Intel Xeon).", "Together these used 6.2 vCPU-hours."]}}